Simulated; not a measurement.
{"formula": "ScPd4", "space_group": "Imma", "property": "orbital make-up of the electronic states", "method": {"name": "r²SCAN, with Löwdin's projections of the states", "program": "our DFT code", "known_error": "In our tests on 61 crystals, our DFT code and VASP agreed within 0.05 eV on a centre and 1 point on a share nine times in ten, but another choice of orbitals often changes a share by 10 to 60% of itself, and typically moves a centre by 0.1 eV, or by 0.3 for an early metal's d and 0.7 for a metal's p."}, "notes": ["Our DFT code projects the states on free atoms' orbitals, made orthogonal by Löwdin's method, and our own script averages over energy, so counts and shares are approximate.", "A shell's centre is the mean energy of the middle 80% of its filled states, over all its element's atoms, and its marks are the means around their 10% and 90% points. Its count includes its share of the bonds, so a formally empty shell has one too.", "Energies are from the Fermi level, and states are counted down to −12 eV, or −17 for Sc 3d. A shell may have gaps between its marks, so its centre is a mean and needn't be a level. Weight in a distant band can pull a mark far out, and the centre too.", "Densities of states are of both spins, and are converged to about 5%, except beside narrow peaks and in dips. Those at the Fermi level are averaged over about 0.1 eV, so beside a steep edge they take in its tail.", "The rest of the states lies in shells that aren't named, such as most elements' outer s, or in no orbital, as between the atoms. Most metals' empty p shells aren't projected on, so their neighbours' counts and shares take in part of that weight.", "The d shell of Sc is wide enough to take in part of the neighbours' states, so its weight in the filled states and at the Fermi level can be too high."], "structure": {"cell": {"a": 4.205, "b": 5.497, "c": 13.678}, "sites": [["Sc", "4e", 0, 0.25, 0.395], ["Pd", "4a", 0, 0, 0], ["Pd", "4e", 0, 0.25, 0.603], ["Pd", "8h", 0, 0.0029, 0.806]], "relaxed_in": "r²SCAN", "starting_structure": "a calculated one from the Alexandria database"}, "values": {"filled_shells": {"Sc 3d": {"electrons_per_atom": 1.6, "centre_eV": -2.57, "lower_mark_eV": -4.5, "upper_mark_eV": -0.6}, "Pd 4d": {"electrons_per_atom": 9.3, "centre_eV": -2.68, "lower_mark_eV": -4.4, "upper_mark_eV": -0.8}}, "states_at_the_fermi_level_per_eV_per_atom": 0.56, "mean_states_per_eV_per_atom_in_ranges_from_the_fermi_level": {"−1.5 to 0 eV": 1.34, "−0.3 to 0 eV": 0.89, "0 to 0.3 eV": 0.39, "0 to 1.5 eV": 0.33}, "shares_at_the_fermi_level_percent": {"Pd 4d": 72, "Sc 3d": 9, "the rest": 19}, "states_at_the_fermi_level_per_eV_per_atom_of_its_element": {"Sc 3d": 0.26, "Pd 4d": 0.51}}, "ground_state": {"method": "r²SCAN", "program": "our DFT code", "energy_above_hull_meV_per_atom": 66, "magnetic_order": "none"}, "notes_on_the_results": {"notes": ["Within 1.5 eV of the Fermi level the density of states, per eV and atom and averaged over about 0.1 eV, is highest (1.93) at −1.35 eV. Within 1.5 eV of the Fermi level it is lowest (0.20) at +0.45 eV."]}, "run_times": {"this_property": ["Our DFT code, r²SCAN single point with density of states (10 atoms, 9×9×9 k-mesh, 16×16×16 k-mesh for the density of states): 49 s on 16 vCPUs (AMD EPYC)."]}}